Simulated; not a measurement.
{"material": "amorphous Al₂O₃", "defect": "Ir in place of Al", "method": "These results are calculated by density functional theory, in the hybrid HSE06 unless a key names another functional. The film is modelled by 6 periodic cells, with no surface, which were chosen from 8 for a low energy and a wide gap. First the learned potential PET-MAD-S 1.6 quenched them from the melt at about 60 K/ps, with springs to keep hot anions from pairing. r²SCAN then aged each by keeping whichever of over 100 local disturbances lowered it, and r²SCAN+rVV10 relaxed it to zero stress. Plain r²SCAN then relaxed its atoms once more. Each site is a random Al atom of a cell. The film only relaxes about the defect, and isn't melted or annealed with it, so an impurity that was there during growth may be bonded otherwise. Our plane-wave PAW DFT code relaxed each charge at fixed volume and spin, first in r²SCAN (500 eV) from distorted starts and from the neighbouring charges' structures, and then in HSE06 (450 eV) from the best of those, at the k-point (¼, ¼, ¼), with Γ too for the band edges. Spin–orbit coupling and zero-point motion are left out. Charged cells have Kumagai and Oba's correction, and vertical levels that of Gake et al., both in our own code, with the film's dielectric constants from perturbation theory in r²SCAN, at Γ in one to three of its cells.", "known_error": "In our tests, mostly on vacancies, H and main-group guests in oxides and nitrides, a site's thermodynamic level in HSE06 moved by 0.05 eV in VASP at the same structures (root mean square), by 0.2 in a cell four times as large, and by 0.2 with 60% more starts, which moved a mean of six sites by 0.1. Most hardly moved, and a few by 1 eV or more. Those starts moved HSE06's vertical levels by 0.4 eV, and formation energies in both HSE06 and r²SCAN by 0.2, apart from two sites in Si₃N₄. Where we compared them, HSE06's gaps of such cells lay from about 1.5 eV under measured ones (SiO₂ and AlN) to about 1 over (Nb₂O₅), so whether a level near an edge is in a real film's gap isn't settled.", "check_against_measurements": "In HSE06, eleven vertical levels in amorphous oxides were 0.9 eV from measured absorption, photoemission and detrapping energies (root mean square), which misses our bar of 0.6, though an absorption also has the attraction that these leave out. The error in a change was 1.2 eV, against 2.1 for predicting none. HSE06's thermodynamic levels in two silicate glasses failed against redox potentials in melts: under 80% of pairs were in order, and changes were worse than predicting none. A melt compensates each charge and these cells don't, and the errors follow the defect's charge, by about 1 eV for each unit.", "definitions": "A level is the Fermi level at which two relaxed charges are equal in energy, whatever barrier lies between them. A vertical level keeps the atoms of its first charge, and has no attraction between electron and hole. Each method's edges are its own highest filled and lowest empty levels of the same cell with nothing added. They can be tail states, and they and the film's own traps can lie on the miscoordinated atoms that a fast quench leaves. U is the level at which a charge gains an electron less that at which it loses one. It is given only at sites where every carrier is on or beside the defect, and the spin on the Ir changes in both steps with no bond between anions made or broken, so its mean needn't be the difference of the mean levels. A carrier counts as spread if under about half of it lies in a sphere of 15 atoms' volume. So small a cell can't hold a shallow, hydrogen-like state. A state with no unpaired electron is spin-restricted. Each method has its own state of each charge, which is the lowest that it found, except that one with a spread carrier has to be 0.7 eV lower to count, and one with a carrier trapped elsewhere 0.5 eV. Charges that weren't tried can be lower, as the film itself can trap further carriers. A bond is any contact within 0.45 Å of the covalent radii's sum that no third atom bridges at over 80°. Formation energies have the Fermi level at the method's own valence edge, and exchange atoms with fcc Ir and fcc Al. They leave out what the glass itself gained, where undoing the defect shows a gain. If the Ir held all the change, its formal valence would be the charge plus 3. An atom's spin or share is that in its Voronoi cell.", "charges_tried": ["+2", "+1", "0", "−1", "−2"], "site": "4 of 6", "place_angstrom": [4.55, 8.71, 7.82], "bonds_of_the_Al_that_was_there_in_r2scan": "O at 1.77, O at 1.80, O at 1.83, O at 1.83, O at 2.13 Å", "the_host_cells_atoms_by_number_of_bonds_in_r2scan": {"Al": {"4": 21, "5": 19, "6": 4}, "O": {"2": 3, "3": 55, "4": 8}}, "structure_before_relaxing_made_from_the_r2scan_host": {"lattice_angstrom": [[10.424, -0.027, -0.093], [-0.027, 10.313, 0.183], [-0.093, 0.183, 10.787]], "positions_angstrom": {"Al1": [9.85, 7.89, 7.23], "Al2": [8.38, 10.27, 3.46], "Al3": [8.18, 6.14, 5.24], "Al4": [0.93, 5.05, 7.98], "Al5": [5.69, 5.9, 3.45], "Al6": [1.79, 2.8, 6.66], "Al7": [2.08, 7.62, 9.2], "Al8": [0.08, 8.21, 1.06], "Al9": [9.79, 3.28, 1.02], "Al10": [8.71, 2.98, 4.95], "Al11": [10.12, 2.55, 9.22], "Al12": [8.47, 6.77, 2.45], "Al13": [10.08, 0.54, 0.66], "Al14": [3.24, 4.98, 10.33], "Al15": [7.33, 9.26, 1.21], "Al16": [2.07, 2.69, 1.3], "Al17": [3.7, 8.1, 3.71], "Al18": [0.57, 10.31, 8.27], "Al19": [1.11, 3.77, 4.0], "Al20": [7.0, 4.53, 1.14], "Al21": [7.27, 2.22, 7.83], "Al22": [0.56, 6.94, 4.16], "Al23": [3.09, 0.66, 7.78], "Al24": [1.94, 8.87, 6.0], "Al25": [5.42, 0.74, 9.89], "Al26": [2.8, 9.81, 0.2], "Al27": [8.32, 0.25, 6.35], "Al28": [4.83, 7.76, 10.85], "Al29": [5.78, 5.76, 9.36], "Al30": [1.36, 9.85, 2.83], "Al31": [8.49, 5.01, 8.98], "Al32": [4.83, 2.98, 2.82], "Al33": [5.96, 4.3, 5.68], "Al34": [7.58, 2.14, 2.01], "Al35": [8.29, 9.9, 9.42], "Al36": [4.92, 10.07, 2.38], "Al37": [0.58, 5.84, 0.12], "Al38": [6.44, 8.54, 5.09], "Al39": [7.16, 7.53, 7.83], "Al40": [3.32, 6.19, 6.44], "Al41": [2.79, 5.4, 2.52], "Al42": [4.75, 3.17, 8.2], "Al43": [2.83, 1.24, 3.98], "O44": [5.56, 4.17, 3.92], "O45": [1.97, 10.01, 4.57], "O46": [4.52, 1.31, 3.33], "O47": [7.72, 4.46, 5.35], "O48": [6.88, 5.97, 2.14], "O49": [10.33, 3.52, 5.09], "O50": [4.58, 10.24, 8.76], "O51": [5.96, 8.41, 6.79], "O52": [3.22, 9.2, 2.4], "O53": [8.24, 1.85, 3.64], "O54": [3.39, 2.39, 7.51], "O55": [9.81, 0.73, 9.14], "O56": [4.82, 5.53, 5.99], "O57": [9.09, 9.28, 0.43], "O58": [5.7, 8.5, 1.32], "O59": [8.51, 8.28, 8.72], "O60": [3.24, 8.37, 10.4], "O61": [0.69, 3.5, 2.28], "O62": [7.19, 5.14, 10.3], "O63": [3.4, 7.29, 7.88], "O64": [0.7, 7.7, 10.39], "O65": [2.95, 3.34, 10.73], "O66": [8.33, 1.98, 6.3], "O67": [3.35, 9.64, 6.79], "O68": [8.52, 3.22, 8.68], "O69": [0.81, 8.07, 2.81], "O70": [9.85, 5.92, 7.98], "O71": [3.28, 3.71, 2.51], "O72": [7.43, 0.41, 7.87], "O73": [9.67, 6.57, 1.18], "O74": [8.33, 7.39, 6.39], "O75": [7.07, 5.76, 8.03], "O76": [0.75, 3.31, 8.11], "O77": [4.43, 4.73, 8.86], "O78": [4.77, 5.8, 0.14], "O79": [2.07, 4.93, 6.65], "O80": [6.86, 10.19, 10.44], "O81": [9.73, 9.74, 6.96], "O82": [2.08, 0.24, 9.22], "O83": [9.32, 6.28, 3.92], "O84": [8.41, 3.87, 1.92], "O85": [2.13, 5.55, 0.95], "O86": [8.74, 1.76, 0.73], "O87": [8.11, 8.49, 2.66], "O88": [1.13, 9.77, 0.95], "O89": [5.97, 3.09, 6.9], "O90": [7.7, 9.79, 5.05], "O91": [1.84, 5.76, 9.33], "O92": [1.09, 8.53, 7.98], "O93": [2.3, 2.68, 4.87], "O94": [6.9, 0.36, 2.12], "O95": [0.58, 2.12, 0.19], "O96": [2.08, 1.26, 2.37], "O97": [9.89, 4.59, 10.34], "O98": [0.5, 7.74, 5.73], "O99": [5.18, 9.02, 3.98], "O100": [2.96, 7.53, 5.2], "O101": [1.43, 1.04, 6.93], "O102": [5.89, 2.27, 9.2], "O103": [5.72, 7.63, 9.23], "O104": [1.58, 5.5, 3.81], "O105": [10.02, 0.15, 2.51], "O106": [4.37, 0.39, 0.47], "O107": [6.69, 6.85, 4.54], "O108": [6.06, 3.04, 1.57], "O109": [4.11, 6.49, 2.99], "Ir110": [4.55, 8.71, 7.82]}}, "gap_in_hse06_ev": 5.44, "gap_in_r2scan_ev": 4.34, "levels": [{"charges": "+2/+1", "above_valence_edge_in_hse06_ev": 0.36, "below_conduction_edge_in_hse06_ev": 5.08, "above_valence_edge_in_r2scan_ev": -0.24}, {"charges": "+1/0", "above_valence_edge_in_hse06_ev": 2.07, "below_conduction_edge_in_hse06_ev": 3.37, "above_valence_edge_in_r2scan_ev": 1.41}, {"charges": "0/−1", "above_valence_edge_in_hse06_ev": 4.06, "below_conduction_edge_in_hse06_ev": 1.38, "above_valence_edge_in_r2scan_ev": 3.15}, {"charges": "−1/−2", "above_valence_edge_in_hse06_ev": 4.22, "below_conduction_edge_in_hse06_ev": 1.22, "above_valence_edge_in_r2scan_ev": 3.34}], "vertical_levels": [{"from_charge": "+2", "to_charge": "+1", "above_valence_edge_in_hse06_ev": 1.65, "below_conduction_edge_in_hse06_ev": 3.78}, {"from_charge": "+1", "to_charge": "+2", "above_valence_edge_in_hse06_ev": -0.63, "below_conduction_edge_in_hse06_ev": 6.06, "notes_on_hse06": ["Here it lies within the valence band."]}, {"from_charge": "+1", "to_charge": "0", "above_valence_edge_in_hse06_ev": 3.23, "below_conduction_edge_in_hse06_ev": 2.21}, {"from_charge": "0", "to_charge": "+1", "above_valence_edge_in_hse06_ev": 0.97, "below_conduction_edge_in_hse06_ev": 4.47}, {"from_charge": "0", "to_charge": "−1", "above_valence_edge_in_hse06_ev": 6.03, "below_conduction_edge_in_hse06_ev": -0.59, "notes_on_hse06": ["Here it lies within the conduction band."]}, {"from_charge": "−1", "to_charge": "0", "above_valence_edge_in_hse06_ev": 1.96, "below_conduction_edge_in_hse06_ev": 3.48}, {"from_charge": "−1", "to_charge": "−2", "above_valence_edge_in_hse06_ev": 6.17, "below_conduction_edge_in_hse06_ev": -0.73, "notes_on_hse06": ["Here it lies within the conduction band."]}, {"from_charge": "−2", "to_charge": "−1", "above_valence_edge_in_hse06_ev": 2.68, "below_conduction_edge_in_hse06_ev": 2.76}], "u_by_charge_in_hse06_ev": {"+1": 1.71, "0": 1.99, "−1": 0.16}, "states_in_hse06": [{"charge": "+2", "unpaired_electrons": 0, "carriers": "on or beside the defect", "lowest_of_the_charges_tried_at_fermi_levels": "below 0.36 eV", "formation_energy_in_r2scan_ev": 7.36, "correction_included_in_hse06_ev": 1.36, "bonds_of_the_added_Ir": "O at 1.85, O at 1.85, O at 1.88, O at 1.99, O at 2.05, O at 2.39 Å", "other_minima": [{"uncorrected_energy_over_this_in_hse06_ev": 0.03, "unpaired_electrons": 2}], "unpaired_electrons_tried_in_either_method": [0, 2, 4], "starts": {"HSE06": 2, "r²SCAN": 16}, "largest_force_ev_per_angstrom": 0.037, "relaxed_positions_of_atoms_that_moved_over_0.15_angstrom": {"Al6": [1.66, 2.83, 6.56], "Al23": [3.0, 0.77, 7.73], "O50": [4.61, 10.41, 8.69], "O60": [3.38, 8.47, 10.14], "Ir110": [4.57, 8.67, 8.08]}}, {"charge": "+1", "unpaired_electrons": 1, "carriers": "on or beside the defect", "lowest_of_the_charges_tried_at_fermi_levels": "above 0.36 eV and below 2.07 eV", "formation_energy_in_r2scan_ev": 7.12, "correction_included_in_hse06_ev": 0.44, "bonds_of_the_added_Ir": "O at 1.95, O at 1.95, O at 1.96, O at 1.99, O at 2.06, O at 2.24 Å", "atoms_with_most_spin": [{"atom": "Ir110", "spin": 0.64}, {"atom": "O50", "spin": 0.14, "from_the_added_atom_angstrom": 1.9, "bonds": "Al at 1.77, Al at 1.87, Ir at 1.95 Å"}], "other_minima": [{"uncorrected_energy_over_this_in_hse06_ev": 0.98, "unpaired_electrons": 3}], "unpaired_electrons_tried_in_either_method": [1, 3, 5], "starts": {"HSE06": 2, "r²SCAN": 11}, "largest_force_ev_per_angstrom": 0.02, "relaxed_positions_of_atoms_that_moved_over_0.15_angstrom": {"O50": [4.65, 10.53, 8.67], "O60": [3.38, 8.48, 10.1], "O63": [3.35, 7.09, 7.89], "O103": [5.82, 7.59, 9.34], "Ir110": [4.5, 8.66, 8.17]}}, {"charge": "0", "unpaired_electrons": 0, "carriers": "on or beside the defect", "lowest_of_the_charges_tried_at_fermi_levels": "above 2.07 eV and below 4.06 eV", "formation_energy_in_r2scan_ev": 8.54, "bonds_of_the_added_Ir": "O at 2.00, O at 2.03, O at 2.04, O at 2.04, O at 2.11, O at 2.22 Å", "other_minima": [{"uncorrected_energy_over_this_in_hse06_ev": 0.52, "unpaired_electrons": 2}], "unpaired_electrons_tried_in_either_method": [0, 2, 4], "starts": {"HSE06": 3, "r²SCAN": 14}, "largest_force_ev_per_angstrom": 0.015, "relaxed_positions_of_atoms_that_moved_over_0.15_angstrom": {"O50": [4.7, 10.66, 8.62], "O60": [3.34, 8.48, 10.13], "O63": [3.32, 7.01, 7.88], "O67": [3.25, 9.63, 6.92], "O102": [5.99, 2.41, 9.26], "O103": [5.83, 7.58, 9.36], "Ir110": [4.44, 8.67, 8.21]}}, {"charge": "−1", "unpaired_electrons": 1, "carriers": "on or beside the defect", "lowest_of_the_charges_tried_at_fermi_levels": "above 4.06 eV and below 4.22 eV", "formation_energy_in_r2scan_ev": 11.69, "correction_included_in_hse06_ev": 0.0, "bonds_of_the_added_Ir": "O at 1.99, O at 2.01, O at 2.09, O at 2.15, O at 2.34 Å", "atoms_with_most_spin": [{"atom": "Ir110", "spin": 0.77}], "other_minima": [{"uncorrected_energy_over_this_in_hse06_ev": 0.06, "unpaired_electrons": 1}], "unpaired_electrons_tried_in_either_method": [1, 3], "starts": {"HSE06": 2, "r²SCAN": 14}, "largest_force_ev_per_angstrom": 0.027, "relaxed_positions_of_atoms_that_moved_over_0.15_angstrom": {"Al27": [8.04, 0.06, 6.43], "O50": [4.69, 10.61, 8.54], "O51": [6.53, 8.94, 6.78], "O56": [4.77, 5.53, 5.82], "O63": [3.21, 7.09, 7.83], "O66": [8.06, 1.85, 6.2], "O72": [7.51, 0.55, 8.07], "O90": [7.87, 9.77, 4.91], "O102": [5.93, 2.38, 9.3]}}, {"charge": "−2", "unpaired_electrons": 0, "carriers": "on or beside the defect", "lowest_of_the_charges_tried_at_fermi_levels": "above 4.22 eV", "formation_energy_in_r2scan_ev": 15.03, "correction_included_in_hse06_ev": 0.4, "bonds_of_the_added_Ir": "O at 2.02, O at 2.07, O at 2.12, O at 2.13 Å", "unpaired_electrons_tried_in_either_method": [0, 2, 4], "starts": {"HSE06": 1, "r²SCAN": 13}, "largest_force_ev_per_angstrom": 0.015, "relaxed_positions_of_atoms_that_moved_over_0.15_angstrom": {"Al5": [5.64, 5.81, 3.73], "Al6": [1.68, 2.84, 6.56], "Al21": [7.3, 2.33, 7.94], "Al23": [3.05, 0.77, 7.66], "Al25": [5.53, 0.95, 9.97], "Al27": [8.0, 0.11, 6.46], "Al33": [5.9, 4.18, 5.76], "Al42": [4.67, 2.87, 8.33], "O44": [5.6, 3.99, 3.98], "O48": [6.84, 5.89, 2.32], "O50": [4.51, 11.3, 8.75], "O51": [6.56, 9.1, 6.83], "O54": [3.27, 2.55, 7.27], "O56": [4.76, 5.5, 5.69], "O63": [3.09, 7.2, 7.86], "O66": [8.09, 1.89, 6.25], "O68": [8.62, 3.31, 8.62], "O72": [7.5, 0.6, 8.12], "O81": [9.55, 9.79, 7.07], "O90": [7.84, 9.78, 4.92], "O92": [0.97, 8.59, 8.1], "O102": [6.15, 2.53, 9.46], "O103": [5.74, 7.47, 9.18], "Ir110": [4.7, 8.38, 7.58]}}]}